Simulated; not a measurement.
{"formula": "Ag2CuO2", "space_group": "Immm", "property": "electric field gradients and quadrupole couplings", "method": {"name": "r²SCAN+U (U = 3 eV on Cu)", "program": "dft", "known_error": "In our tests on 74 crystals, none a known magnet or with a U, 83 quadrupole couplings lay typically 10% from the measured ones, but small ones can be far off, and in four salts with nearly degenerate d orbitals Fe's Mössbauer splittings were mostly 1.6 to 3 times too large."}, "notes": ["The gradients are for atoms at rest. Vzz is the tensor's principal value of largest size. A coupling is the size of eQVzz/h, for the isotope's tabulated quadrupole moment Q (Stone, IAEA, INDC(NDS)-0833, 2021).", "The remaining notes are on the crystal's structure and ground state.", "r²SCAN+U can choose the wrong magnetic order, or give one to a crystal that really has none."], "caution": "Some of these results are doubtful; see the notes after them.", "structure": {"cell": {"a": 2.919, "b": 4.425, "c": 10.011}, "sites": [["Ag", "4i", 0, 0, 0.3518], ["Cu", "2a", 0, 0, 0], ["O", "4j", 0.5, 0, 0.1315]], "relaxed_in": "r²SCAN+U (U = 3 eV on Cu)", "starting_structure": "a calculated one from the Materials Project"}, "values": {"sites": {"Ag": {"Vzz_1e21_V_per_m2": -11.5, "asymmetry": 0.48}, "Cu": {"Vzz_1e21_V_per_m2": -2.93, "asymmetry": 0.31, "Vzz_axis": "along b", "isotope": "63Cu", "quadrupole_coupling_size_MHz": 15.6, "highest_NQR_line_MHz": 7.93}, "O": {"Vzz_1e21_V_per_m2": 3.38, "asymmetry": 0.56, "isotope": "17O", "quadrupole_coupling_size_MHz": 2.09, "highest_NQR_line_MHz": 0.595}}}, "ground_state": {"method": "r²SCAN+U", "program": "dft", "energy_above_hull_meV_per_atom": 49, "magnetic_order": "antiferromagnetic"}, "notes_on_the_results": {"notes": ["By Löwdin's projections, Cu's d orbitals hold 9.35 electrons, and dxy + dx²−y² − (dxz + dyz)/2 − dz² is −0.48, with z along the axis of Vzz. These counts move charge from anions to cations, so they compare only between sites with like neighbours, and to about 0.03 electron. A positive imbalance makes Vzz more positive, but uneven p orbitals, which aren't counted, often outweigh it.", "At Ag and O, a coarser mesh of k-points may change the gradient by up to a quarter, or by 0.04 × 10²¹ V/m² where it is small.", "The gradients are those of the magnetic state, whose order, uneven filling of the orbitals or slight distortion can give a site a gradient or an asymmetry that the structure's symmetry forbids. Where it makes a site's atoms differ, the largest is given. Vzz runs from +3.22 to +3.38 at O. An NQR line leaves out the hyperfine field of that order, which would split it.", "The remaining notes are on the crystal's structure and ground state.", "The electrons with a U may settle in several states, and this is the lowest that a search found in this cell.", "The crystal comes out as a metal with its U, which suits insulators: a U favours moments, and an order of charges or orbitals that would open a gap can be missed."]}, "run_times": {"this_property": ["r²SCAN+U single point with electric field gradients (20 atoms, 792 k-points, spin-polarised): 1.9 min on 32 vCPUs (AMD EPYC).", "r²SCAN+U single point with electric field gradients (20 atoms, 378 k-points, spin-polarised): 3.1 min on 16 vCPUs (Intel Xeon).", "r²SCAN+U single point (20 atoms, 480 k-points, spin-polarised): 3.6 min on 16 vCPUs (Intel Xeon).", "Together these used 2.8 vCPU-hours."]}}